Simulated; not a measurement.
{"formula": "SrAgSn2", "space_group": "Cmcm", "property": "Bader charges", "method": {"name": "r²SCAN, with Bader's analysis of the density", "program": "our DFT code", "known_error": "In our tests on over 100 crystals, our DFT code's and VASP's mean charges of an element differed by 0.01 e in the median, and by about 0.3 e at most, in perchlorates, where our DFT code's match a calculation with all the electrons."}, "notes": ["A Bader charge is not an oxidation state: in a salt it's usually smaller, and in an alloy it also counts how the atoms share the space.", "Our own script averages the atoms' charges, and gives any maximum of the density on a bond between two like atoms of a non-metal or metalloid to those atoms.", "Electrons between the atoms, as in an electride, count as an atom's unless the density has a maximum there.", "The values leave out spin–orbit coupling."], "caution": "The crystal's structure or ground state is in some doubt; see the notes after the results.", "structure": {"cell": {"a": 4.8, "b": 11.925, "c": 7.506}, "sites": [["Sr", "4c", 0, 0.0858, 0.25], ["Ag", "4c", 0, 0.8058, 0.25], ["Sn", "8f", 0, 0.3742, 0.0516]], "relaxed_in": "r²SCAN", "starting_structure": "a calculated one from the Alexandria database"}, "values": {"mean_charges_e": {"Sr": 1.35, "Ag": -0.45, "Sn": -0.45}, "mean_basin_volumes_Å3": {"Sr": 20.2, "Ag": 24.3, "Sn": 31.5}}, "ground_state": {"method": "r²SCAN", "program": "our DFT code", "energy_above_hull_meV_per_atom": 65, "magnetic_order": "none"}, "notes_on_the_results": {"notes": ["The remaining notes are on the crystal's structure and ground state.", "Another structure of this formula, one built by analogy with a form of SrCuSn₂, in space group Cmcm too but with its atoms arranged differently, lies 60 meV per atom below the crystal."]}, "run_times": {"this_property": ["Our DFT code, r²SCAN single point with Bader charges (8 atoms, 480 k-points): 32 s on 4 vCPUs (Intel Xeon)."]}}